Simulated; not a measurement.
{"formula": "Ga2Se2S", "space_group": "Imm2", "property": "relaxed structure and formation energy", "method": {"name": "r²SCAN+rVV10", "program": "dft", "known_error": "On compounds with a large volume per atom in our tests, it missed measured formation enthalpies by 0.06 eV per atom and volumes by 1.7% on average. Its competing phases and elements may have used any of our builds. Put on one zero, their energies agreed within 0.13 meV per atom in nine of ten, but about one magnetic run in fifty ended in another state."}, "notes": ["A learned potential took the relaxation's first steps, and DFT finished it. No distortion of lower symmetry was looked for, except any that an order of spins or orbitals brings, so the crystal may be unstable against one.", "The hull is built from a list of measured and predicted phases of these elements, in the same method. Most of those were relaxed by a learned potential and then loosely by DFT, which in a few left the potential's cell as it was.", "The formation energy is relative to α-Ga, trigonal Se and orthorhombic S₈.", "The gap in r²SCAN+rVV10 is typically 20 to 30% too narrow, by our tests."], "structure": {"cell": {"a": 3.814, "b": 11.338, "c": 5.476}, "sites": [["Ga", "4d", 0, 0.1564, 0], ["Se", "4d", 0, 0.3428, 0.2193], ["S", "2a", 0, 0, 0.2414]], "relaxed_in": "r²SCAN+rVV10", "before_relaxation": {"source": "a calculated one, made by putting other elements into a structure from the Materials Project or the Crystallography Open Database and relaxing it with the learned potential PET-OMat", "space_group": "Imm2", "cell": {"a": 3.896, "b": 11.568, "c": 5.627}, "sites": [["Ga", "4d", 0, 0.1567, 0], ["Se", "4d", 0, 0.3405, 0.2235], ["S", "2a", 0, 0, 0.2325]]}}, "values": {"formation_energy_eV_per_atom": -0.728, "energy_above_hull_meV_per_atom": 7, "cohesive_energy_eV_per_atom": 3.64, "band_gap_eV": 1.81, "gap_is_direct": false, "least_direct_gap_eV": 1.88, "density_g_per_cm3": 4.62, "volume_Å3_per_atom": 23.68, "magnetic_order": "none", "dimensions_of_bonding": 3, "is_polar": true, "nearest_neighbours_Å": {"Ga–S": 2.21, "Ga–Se": 2.43}, "neighbours": {"Ga": "1 S at 2.21 Å and 3 Se (1 at 2.43 and 2 at 2.45 Å) [GaSSe₃ tetrahedron, angles 102 to 114°]", "Se": "3 Ga (1 at 2.43 and 2 at 2.45 Å)", "S": "2 Ga at 2.21 Å (107° apart)"}, "shortest_distances_of_other_pairs_Å": {"Ga–Ga": 3.55}, "lowest_mixture_of_other_formulas": [{"formula": "Ga2Se3", "space_group": "Cc", "share_of_atoms": 0.667, "formation_energy_eV_per_atom": -0.694, "structure_is_from": "the Materials Project"}, {"formula": "Ga2S3", "space_group": "Cc", "share_of_atoms": 0.333, "formation_energy_eV_per_atom": -0.816, "structure_is_from": "the Materials Project"}], "energy_above_that_mixture_meV_per_atom": 7}, "notes_on_the_results": {"notes": ["Through its 3 Se and 1 S, Ga shares corners with 7 Ga (Ga–S/Se–Ga 102 to 108°).", "Another structure of this formula, one from OQMD in space group Cc, lies 2 meV per atom below the crystal, which counts as a tie, and has nearly the same volume.", "No moments survive from a start with parallel spins.", "The band gap is indirect, from the zone-boundary point k = (0, 1, 0) to Γ. The least direct gap lies at Γ. Here k is in the reciprocal axes of the conventional cell."]}, "run_times": {"relaxation_and_ground_state": ["r²SCAN+rVV10 single point, 2 runs (5 atoms): 9 s (64 k-points, spin-polarised) and 11 s (320 k-points) on 4 vCPUs.", "r²SCAN+rVV10 relaxation (5 atoms, 64 k-points, 6 steps): 7 s on 4 vCPUs (Intel Xeon 6975P-C).", "r²SCAN+rVV10 single point with band energies, 2 runs (5 atoms, 72 k-points): 7 s (bands at 8 k-points) and 9 s (bands at 96 k-points) on 4 vCPUs (Intel Xeon 6975P-C).", "Together these used 2.9 vCPU-minutes."]}}